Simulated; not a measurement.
{"formula": "MnNi2Zn", "space_group": "Fm-3m", "property": "relaxed structure and formation energy", "method": {"name": "r²SCAN", "program": "dft", "known_error": "On magnetic metals in our tests, it missed measured formation enthalpies by 0.08 eV per atom and volumes by 2% on average. Its competing phases and elements may have used any of our builds. Put on one zero, their energies agreed within 0.13 meV per atom in nine of ten, but about one magnetic run in fifty ended in another state."}, "notes": ["A learned potential took the relaxation's first steps, and DFT finished it. No distortion of lower symmetry was looked for, except any that an order of spins or orbitals brings, so the crystal may be unstable against one.", "The hull is built from a list of measured and predicted phases of these elements, in the same method. Most of those were relaxed by a learned potential and then loosely by DFT, which in a few left the potential's cell as it was.", "In our tests the cohesive energies of 22 transition metals missed by 0.4 eV per atom on average, and a compound carries its elements' errors in proportion.", "The states at the Fermi level are averaged over about 0.1 eV.", "The formation energy is relative to antiferromagnetic δ-Mn (lower in r²SCAN than its usual form), ferromagnetic fcc Ni and hcp Zn.", "Our list of phases has no other structure of this formula, so none was compared.", "The relaxed crystal is itself among the listed phases, one from the Materials Project.", "r²SCAN can give a metal moments that are too large, or that the real one lacks, and can choose the wrong order."], "caution": "Some of these results are doubtful; see the notes after them.", "structure": {"cell": {"a": 5.751}, "sites": [["Mn", "4a", 0, 0, 0], ["Ni", "8c", 0.25, 0.25, 0.25], ["Zn", "4b", 0.5, 0.5, 0.5]], "relaxed_in": "r²SCAN", "before_relaxation": {"source": "a calculated one from the Open Quantum Materials Database", "space_group": "I4/mmm", "cell": {"a": 3.837, "c": 6.508}, "sites": [["Mn", "2a", 0, 0, 0], ["Ni", "4d", 0, 0.5, 0.25], ["Zn", "2b", 0, 0, 0.5]]}}, "values": {"formation_energy_eV_per_atom": -0.28, "energy_above_hull_meV_per_atom": 0, "cohesive_energy_eV_per_atom": 3.78, "band_gap_eV": 0.0, "states_at_fermi_level_per_eV_per_atom": 0.25, "unenhanced_sommerfeld_coefficient_mJ_per_K2_per_mol_of_atoms": 0.6, "density_g_per_cm3": 8.3, "volume_Å3_per_atom": 11.89, "magnetic_order": "ferromagnetic", "kind_of_order_is_decided_in_this_method": true, "net_moment_μB_per_formula_unit": 4.99, "dimensions_of_bonding": 3, "is_polar": false, "nearest_neighbours_Å": {"Mn–Ni": 2.49, "Ni–Zn": 2.49}, "neighbours": {"Mn": "8 Ni at 2.49 Å and 6 Zn at 2.88 Å", "Ni": "4 Zn at 2.49 Å, 4 Mn at 2.49 Å and 6 Ni at 2.88 Å", "Zn": "8 Ni at 2.49 Å and 6 Mn at 2.88 Å"}, "lowest_mixture_of_other_formulas": [{"formula": "MnNi", "space_group": "Pm-3m", "share_of_atoms": 0.5, "formation_energy_eV_per_atom": -0.292, "structure_is_from": "the Materials Project"}, {"formula": "NiZn", "space_group": "P4/mmm", "share_of_atoms": 0.5, "formation_energy_eV_per_atom": -0.254, "structure_is_from": "the Materials Project"}], "energy_above_that_mixture_meV_per_atom": -7}, "notes_on_the_results": {"notes": ["The crystal's relaxation moved far from the starting structure.", "The crystal's relaxation began in space group I4/mmm with 4 atoms in the primitive cell, and ended within 0.03 Å of the higher symmetry of space group Fm-3m."]}, "run_times": {"relaxation_and_ground_state": ["The learned potential PET-OMat, first guess at the structure, which DFT may not use (4 atoms): 7 s on 4 vCPUs (Intel Xeon).", "r²SCAN single point, 10 runs (spin-polarised): from 6 s (4 atoms, 1,024 k-points, light settings) to 23 s (16 atoms, 256 k-points, light settings) on 4 vCPUs, summing to 2.0 min.", "r²SCAN single point, 3 runs (spin-polarised): from 7 s (16 atoms, 256 k-points, light settings) to 9 s (8 atoms, 980 k-points) on 16 vCPUs (AMD EPYC), summing to 24 s.", "r²SCAN relaxation, 2 runs (4 atoms, spin-polarised): 13 s (9×9×9 k-mesh, 5 steps) and 22 s (800 k-points, 10 steps) on 4 vCPUs.", "r²SCAN relaxation, 8 runs (spin-polarised): from 7 s (4 atoms, 16×16×16 k-mesh, 4 steps) to 49 s (16 atoms, 225 k-points, 5 steps) on 16 vCPUs (AMD EPYC), summing to 2.6 min.", "r²SCAN single point with band energies (4 atoms, 16×16×16 k-mesh, bands at 145 k-points, spin-polarised): 18 s on 4 vCPUs (Intel Xeon).", "Together these used 60 vCPU-minutes."]}}